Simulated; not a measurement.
{"formula": "Ba2CeTaO6", "space_group": "C2/m", "property": "magnetic ground state among collinear orders", "method": {"name": "r²SCAN+U (U = 1 eV on Ce)", "program": "dft", "known_error": "On oxides and halides of Ce and uranium we have tested it on only two measured magnets, which are too few to give its error."}, "notes": ["The moments are spins alone, and a site's is that within a sphere whose radius is about 0.4 of its atom's shortest bond.", "The values with spin–orbit coupling rest on a further run, with no atom moved and the spins started along c. All the others leave it out.", "The electrons with a U may settle in several states, and this is the lowest that a search found in this cell. The moment on Ce is the spin alone, without the orbital moment, which opposes the spin and is usually larger.", "In our tests on UO₂, CeO₂ and CeF₃, the gap in r²SCAN+U was about 1 to 3 eV too narrow (against the measured gaps in Chen and Kaltsoyannis, J. Phys. Chem. C 126, 11426, 2022; Lukens et al., Chemical Science, 2023; and Itoh et al., Journal of Luminescence, 2009)."], "caution": "Some of these results are doubtful; see the notes after them.", "structure": {"cell": {"a": 10.505, "b": 6.074, "c": 6.136, "beta": 125.27}, "sites": [["Ba", "4i", 0.2485, 0, 0.7434], ["Ce", "2a", 0, 0, 0], ["Ta", "2d", 0, 0.5, 0.5], ["O", "4i", 0.2719, 0, 0.2062], ["O", "8j", 0.0356, 0.2683, 0.3088]], "relaxed_in": "r²SCAN+U (U = 1 eV on Ce)", "starting_structure": "a calculated one from the Materials Project"}, "values": {"magnetic_order": "ferromagnetic", "kind_of_order_is_decided_in_this_method": false, "net_moment_μB_per_formula_unit": 1.0, "magnetisation_T": 0.073, "site_moments_μB": {"Ce": 0.93}, "with_spin_orbit": {"sizes_of_spin_moments_μB": {"Ce": 0.92}, "net_spin_moment_μB_per_formula_unit": 0.99}, "without_it_on_the_same_k_points": {"sizes_of_spin_moments_μB": {"Ce": 0.93}, "net_spin_moment_μB_per_formula_unit": 1.0}, "list_of_orders": [{"order": "spins opposed in 2/3 of the Ce–Ce pairs at 6.07 Å, none at 6.10 Å and all at 6.14 Å", "energy_meV_per_magnetic_atom": -0.9}, {"order": "spins opposed in 2/3 of the Ce–Ce pairs at 6.07 Å, half at 6.10 Å and none at 6.14 Å", "energy_meV_per_magnetic_atom": -0.9}, {"order": "spins opposed in 2/3 of the Ce–Ce pairs at 6.07 Å, half at 6.10 Å and all at 6.14 Å", "energy_meV_per_magnetic_atom": -0.9}, {"order": "spins opposed in none of the Ce–Ce pairs at 6.07 Å, all at 6.10 Å and all at 6.14 Å", "energy_meV_per_magnetic_atom": -0.9}, {"order": "parallel spins", "energy_meV_per_magnetic_atom": 0}]}, "ground_state": {"method": "r²SCAN+U", "program": "dft", "energy_above_hull_meV_per_atom": 0}, "notes_on_the_results": {"notes": ["By their coarse meshes of k-points, the list's energies can be several meV off.", "The lowest orders that were compared lie within 1 meV per magnetic atom of each other, so in this method the crystal would order only below about 10 K, if at all, unless other pairs of spins couple more strongly.", "The magnetic order is undecided, since the lowest states are too close to rank with confidence. One of them has opposed spins and no net moment, and the values are for another.", "No state is clearly lower than this one, of those found from seven collinear starts. The list's distances and energies, per Ce, are from rougher runs with fewer k-points, on the structure relaxed from parallel spins. With the full k-points, and relaxed only where that promised a gain, the best other state lies 0.1 meV per Ce lower. That is so slight that parallel spins are shown by convention. The list leaves out further states, from −0.8 up."]}}